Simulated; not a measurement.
{"formula": "Pd8Ag2Al", "space_group": "C2/m", "property": "relaxed structure and formation energy", "method": {"name": "r²SCAN", "program": "dft", "known_error": "On alloys and other crystals with few anions or none in our tests, it missed measured formation enthalpies by 0.05 eV per atom and volumes by 1.5% on average. Its competing phases and elements may have used any of our builds. Put on one zero, their energies agreed within 0.13 meV per atom in nine of ten, but about one magnetic run in fifty ended in another state."}, "notes": ["A learned potential took the relaxation's first steps, and DFT finished it. No distortion of lower symmetry was looked for, except any that an order of spins or orbitals brings, so the crystal may be unstable against one.", "The hull is built from a list of measured and predicted phases of these elements, in the same method. Most of those were relaxed by a learned potential and then loosely by DFT, which in a few left the potential's cell as it was.", "In our tests the cohesive energies of 22 transition metals missed by 0.4 eV per atom on average, and a compound carries its elements' errors in proportion.", "The states at the Fermi level are averaged over about 0.1 eV.", "A label such as Pd1 counts that element's sites, in the structure's order.", "The formation energy is relative to fcc Pd (ferromagnetic in r²SCAN, unlike the real metal; the moments lower that metal by about 10 meV per Pd atom), fcc Ag and fcc Al.", "Our list of phases has no other structure of this formula, so none was compared."], "structure": {"cell": {"a": 14.107, "b": 3.94, "c": 6.244, "beta": 106.05}, "sites": [["Pd", "4i", 0.0868, 0, 0.4403], ["Pd", "4i", 0.1776, 0, 0.9077], ["Pd", "4i", 0.3691, 0, 0.8298], ["Pd", "4i", 0.4556, 0, 0.2719], ["Ag", "4i", 0.2736, 0, 0.3632], ["Al", "2a", 0, 0, 0]], "relaxed_in": "r²SCAN", "before_relaxation": {"source": "a calculated one from the Alexandria database", "space_group": "C2/m", "cell": {"a": 14.243, "b": 3.988, "c": 6.301, "beta": 106.05}, "sites": [["Pd", "4i", 0.087, 0, 0.4405], ["Pd", "4i", 0.1773, 0, 0.9077], ["Pd", "4i", 0.3694, 0, 0.8306], ["Pd", "4i", 0.4559, 0, 0.2724], ["Ag", "4i", 0.2736, 0, 0.3629], ["Al", "2a", 0, 0, 0]]}}, "values": {"formation_energy_eV_per_atom": -0.263, "energy_above_hull_meV_per_atom": 17, "cohesive_energy_eV_per_atom": 4.09, "band_gap_eV": 0.0, "states_at_fermi_level_per_eV_per_atom": 0.77, "unenhanced_sommerfeld_coefficient_mJ_per_K2_per_mol_of_atoms": 1.82, "density_g_per_cm3": 10.9, "volume_Å3_per_atom": 15.16, "magnetic_order": "none", "dimensions_of_bonding": 3, "is_polar": false, "nearest_neighbours_Å": {"Pd–Al": 2.68, "Pd–Pd": 2.69, "Pd–Ag": 2.78}, "neighbours": {"Pd1": "1 Al at 2.68 Å, 8 Pd at 2.71 to 2.84 Å and 3 Ag (1 at 2.81 and 2 at 2.82 Å) [cuboctahedron]", "Pd2": "1 Al at 2.72 Å, 8 Pd at 2.74 to 2.87 Å and 3 Ag (1 at 2.79 and 2 at 2.80 Å) [cuboctahedron]", "Pd3": "7 Pd at 2.69 to 2.87 Å, 2 Al at 2.71 Å and 3 Ag (2 at 2.84 and 1 at 2.85 Å) [cuboctahedron]", "Pd4": "9 Pd at 2.69 to 2.84 Å, 1 Ag at 2.78 Å and 2 Al at 2.78 Å [cuboctahedron]", "Ag": "10 Pd at 2.78 to 2.85 Å and 2 Ag at 2.81 Å [cuboctahedron]", "Al": "12 Pd at 2.68 to 2.78 Å [cuboctahedron]"}, "shortest_distances_of_other_pairs_Å": {"Ag–Al": 3.9, "Al–Al": 3.94}, "lowest_mixture_of_other_formulas": [{"formula": "Pd5Al", "space_group": "Pnma", "share_of_atoms": 0.545, "formation_energy_eV_per_atom": -0.463, "structure_is_from": "the Materials Project"}, {"formula": "PdAg", "space_group": "R-3m", "share_of_atoms": 0.364, "formation_energy_eV_per_atom": -0.076, "structure_is_from": "the Materials Project"}, {"formula": "Pd", "share_of_atoms": 0.091}], "energy_above_that_mixture_meV_per_atom": 17}, "notes_on_the_results": {"notes": ["No lower state came from starting with parallel or opposed spins."]}, "run_times": {"relaxation_and_ground_state": ["The learned potential PET-MAD, first guess at the structure, which DFT may not use (11 atoms): 12 s on 4 vCPUs (Intel Xeon).", "r²SCAN single point, 2 runs (11 atoms): 24 s (200 k-points, light settings) and 36 s (72 k-points, spin-polarised) on 4 vCPUs (Intel Xeon).", "r²SCAN single point, 11 runs (11 atoms): from 6 s to 25 s (both of those: 200 k-points, spin-polarised, light settings) on 16 vCPUs, summing to 2.6 min.", "r²SCAN relaxation (11 atoms, 240 k-points, 5 steps): 19 s on 16 vCPUs (Intel Xeon).", "r²SCAN single point with band energies (11 atoms, 315 k-points, bands at 383 k-points): 10 s on 16 vCPUs (AMD EPYC).", "Together these used 54 vCPU-minutes."]}}